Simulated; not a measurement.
{"formula": "CaPdGa", "space_group": "P-62m", "property": "orbital make-up of the electronic states", "method": {"name": "r²SCAN, with Löwdin's projections of the states", "program": "our DFT code", "known_error": "In our tests on 61 crystals, our DFT code and VASP agreed within 0.05 eV on a centre and 1 point on a share nine times in ten, but another choice of orbitals often changes a share by 10 to 60% of itself, and typically moves a centre by 0.1 eV, or by 0.3 for an early metal's d and 0.7 for a metal's p."}, "notes": ["Our DFT code projects the states on free atoms' orbitals, made orthogonal by Löwdin's method, and our own script averages over energy, so counts and shares are approximate.", "A shell's centre is the mean energy of the middle 80% of its filled states, over all its element's atoms, and its marks are the means around their 10% and 90% points. Its count includes its share of the bonds, so a formally empty shell has one too.", "Energies are from the Fermi level, and states are counted down to −12 eV, or −17 for Ga 4s and Ga 4p. A shell may have gaps between its marks, so its centre is a mean and needn't be a level. Weight in a distant band can pull a mark far out, and the centre too.", "Densities of states are of both spins, and are converged to about 5%, except beside narrow peaks and in dips. Those at the Fermi level are averaged over about 0.1 eV, so beside a steep edge they take in its tail.", "The rest of the states lies in shells that aren't named, such as most elements' outer s, or in no orbital, as between the atoms. Most metals' empty p shells aren't projected on, so their neighbours' counts and shares take in part of that weight.", "The empty d shell of Ca is projected on for the shares, and not for the counts.", "The d shell of Ca is wide enough to take in part of the neighbours' states, so its weight at the Fermi level can be too high."], "caution": "The crystal's structure or ground state is in some doubt; see the notes after the results.", "values": {"filled_shells": {"Pd 4d": {"electrons_per_atom": 9.5, "centre_eV": -3.31, "lower_mark_eV": -4.2, "upper_mark_eV": -2.5}, "Ga 4s": {"electrons_per_atom": 1.4, "centre_eV": -6.11, "lower_mark_eV": -8.6, "upper_mark_eV": -1.4}, "Ga 4p": {"electrons_per_atom": 2.4, "centre_eV": -2.54, "lower_mark_eV": -5.6, "upper_mark_eV": -0.3}}, "states_at_the_fermi_level_per_eV_per_atom": 0.6, "mean_states_per_eV_per_atom_in_ranges_from_the_fermi_level": {"−1.5 to 0 eV": 0.39, "−0.3 to 0 eV": 0.44, "0 to 0.3 eV": 0.56, "0 to 1.5 eV": 0.51}, "shares_at_the_fermi_level_percent": {"Ga 4p": 50, "Ca 3d": 22, "Pd 4d": 13, "Ga 4s": 4, "the rest": 10}, "states_at_the_fermi_level_per_eV_per_atom_of_its_element": {"Ca 3d": 0.4, "Pd 4d": 0.24, "Ga 4s": 0.077, "Ga 4p": 0.9}}, "structure": {"cell": {"a": 7.007, "c": 4.213}, "sites": [["Ca", "3f", 0.4149, 0, 0], ["Pd", "1a", 0, 0, 0], ["Pd", "2d", "1/3", "2/3", 0.5], ["Ga", "3g", 0.7611, 0, 0.5]], "relaxed_in": "r²SCAN", "starting_structure": "a calculated one from the Open Quantum Materials Database"}, "ground_state": {"method": "r²SCAN", "program": "our DFT code", "energy_above_hull_meV_per_atom": 52, "magnetic_order": "none"}, "notes_on_the_results": {"notes": ["Within 1.5 eV of the Fermi level the density of states, per eV and atom and averaged over about 0.1 eV, is highest (0.64) at +0.10 eV. Within 1.5 eV of the Fermi level it is lowest (0.32) at −1.10 eV.", "The remaining notes are on the crystal's structure and ground state.", "The crystal lies 52 meV per atom above another structure of this formula, one built by analogy with a form of CaPtGa, in space group Pnma."]}, "run_times": {"this_property": ["Our DFT code, r²SCAN single point with density of states, 2 runs (9 atoms, 324 k-points, 1,936-point k-mesh for the density of states): 20 to 26 s each on 16 vCPUs (AMD EPYC).", "Of these, the runs added for the analysis of the shells (methods run: r²SCAN) used 5.3 vCPU-minutes.", "Of these, the runs added for the analysis of the Fermi level (methods run: r²SCAN) used 6.9 vCPU-minutes.", "A calculation may also rest on runs that weren't added for it."]}}